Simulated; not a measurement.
{"formula": "HfIrGe", "space_group": "P-62m", "property": "electric field gradients and quadrupole couplings", "method": {"name": "r²SCAN", "program": "dft", "known_error": "These runs use's own PAW data, which differ from the ground state's."}, "notes": ["The gradients are for atoms at rest. Vzz is the tensor's principal value of largest size. A coupling is the size of eQVzz/h, for the isotope's tabulated quadrupole moment Q (Stone, IAEA, INDC(NDS)-0833, 2021). A site's number counts its element's sites in the structure's order.", "Spin–orbit coupling is left out, which can move the gradients at and beside Hf and Ir. In our tests it moved some heavy elements' by next to nothing, and Bi's in Bi₂Se₃ by over half."], "caution": "Some of these results are doubtful; see the notes after them.", "structure": {"cell": {"a": 6.522, "c": 3.998}, "sites": [["Hf", "3f", 0.4264, 0, 0], ["Ir", "3g", 0.7528, 0, 0.5], ["Ge", "1a", 0, 0, 0], ["Ge", "2d", "1/3", "2/3", 0.5]], "relaxed_in": "r²SCAN", "starting_structure": "a calculated one from the Alexandria database"}, "values": {"sites": {"Hf": {"Vzz_1e21_V_per_m2": -4.89, "asymmetry": 0.08, "isotope": "177Hf", "quadrupole_coupling_size_MHz": 399, "highest_NQR_line_MHz": 85.4}, "Ir": {"Vzz_1e21_V_per_m2": -8.37, "asymmetry": 0.02, "Vzz_axis": "along c", "isotope": "191Ir", "quadrupole_coupling_size_MHz": 165, "highest_NQR_line_MHz": 82.6}, "Ge1": {"Vzz_1e21_V_per_m2": -5.36, "asymmetry": 0.0, "isotope": "73Ge", "quadrupole_coupling_size_MHz": 25.4, "highest_NQR_line_MHz": 4.23}, "Ge2": {"Vzz_1e21_V_per_m2": -2.47, "asymmetry": 0.0, "isotope": "73Ge", "quadrupole_coupling_size_MHz": 11.7, "highest_NQR_line_MHz": 1.95}}}, "ground_state": {"method": "r²SCAN", "program": "dft", "energy_above_hull_meV_per_atom": 9, "magnetic_order": "none"}, "notes_on_the_results": {"notes": ["By Löwdin's projections in the DFT code, Ir's d orbitals hold 8.02 electrons, and dxy + dx²−y² − (dxz + dyz)/2 − dz² is −0.21, with z along the axis of Vzz. These counts move charge from anions to cations, so they compare only between sites with like neighbours, and to about 0.03 electron. A positive imbalance makes Vzz more positive, but uneven p orbitals, which aren't counted, often outweigh it.", "The gradient at Ir is less sure than the known error says.", "At Hf, Ge1 and Ge2, a coarser mesh of k-points may change the gradient by up to a quarter, or by 0.04 × 10²¹ V/m² where it is small.", "The remaining notes are on the crystal's structure and ground state.", "The crystal lies 9 meV per atom above another structure of this formula, one from the Materials Project in space group Pnma."]}, "run_times": {"this_property": ["r²SCAN single point with electric field gradients (9 atoms, 3,549 k-points): 93 s on 4 vCPUs (Intel Xeon).", "r²SCAN single point with electric field gradients on a coarser k-mesh as a check (9 atoms, 1,600 k-points): 85 s on 4 vCPUs (Intel Xeon).", "r²SCAN single point (9 atoms, 832 k-points): 92 s on 4 vCPUs (Intel Xeon).", "Together these used 18 vCPU-minutes."]}}